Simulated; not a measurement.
{"formula": "FeAlF6", "space_group": "R-3", "property": "magnetocrystalline anisotropy and orbital moments", "method": {"name": "r²SCAN with spin–orbit coupling, in the projected form, by second variation", "program": "dft", "known_error": "On insulators with first-row d³ or high-spin d⁵ ions in our tests, it missed the measured anisotropy by up to 0.35 meV per magnetic atom. On eight of those in the DFT code, second variation missed by up to 0.13 meV, which was half of that crystal's measured value, and gave the wrong sign for one with a tiny anisotropy. r²SCAN has no unique form for spins that can tilt. On 60 random magnets with small cells, in the DFT code but with older PAW data and coarser k-meshes, the spin–orbit part in its multicollinear form, which we trust less, differed from the projected form's by a median of 21%, and had the other sign for 6. In the projected form, second variation came within 10% of self-consistent runs for 56 of the 58 of those that had both."}, "notes": ["These values belong to the calculated collinear order, which may well not be the real one, and another order would have others.", "The anisotropy is for 0 K, and includes the dipolar energy. We haven't tested the orbital moments against measurements.", "The remaining notes are on the crystal's structure and ground state.", "In our tests on five chlorides and bromides, the gap in r²SCAN with a U was up to 1.5 eV too narrow. We have tested no fluoride, whose gap may be several eV too narrow.", "r²SCAN+U can choose the wrong magnetic order, or give one to a crystal that really has none."], "caution": "Some of these results are doubtful; see the notes after them.", "values": {"anisotropy_constant_MJ_per_m3": -0.17, "anisotropy_energy_meV_per_magnetic_atom": -0.097, "easy_plane_at_right_angles_to": "c", "direction_is_clear_of_the_known_error": false, "orbital_moments_μB": {"spins along c": {"Fe": 0.01}, "spins along a": {"Fe": 0.011}}}, "structure": {"cell": {"a": 4.987, "c": 12.973}, "sites": [["Fe", "3a", 0, 0, 0], ["Al", "3b", 0, 0, 0.5], ["F", "18f", 0.013, 0.4046, 0.247]], "relaxed_in": "r²SCAN+U (U = 2.5 eV on Fe)", "starting_structure": "a calculated one from the Alexandria database"}, "ground_state": {"method": "r²SCAN+U", "program": "dft", "energy_above_hull_meV_per_atom": 13, "magnetic_order": "antiferromagnetic"}, "notes_on_the_results": {"notes": ["In the calculated order, spins are parallel out to 4.99 Å, and opposed in all of the Fe–Fe pairs at 5.20 Å and in all at 7.20 Å. The real crystal's pattern can be another.", "Spin–orbit coupling is added to the collinear state by second variation. In r²SCAN the spin moments within atomic spheres are Fe ±4.07, F ±0.09 μB. This calculation leaves out the U, so its moments and gap differ from the ground state's. Without spin–orbit coupling, and on a rough k-mesh, the gap is about 3.2 eV.", "The spins come out lying in the plane at right angles to c. Along c they cost 0.097 meV per magnetic atom more, so K = −0.167 MJ/m³. In our tests on insulators semilocal functionals have missed by as much as this K, so which direction is easiest is in some doubt.", "In meV per magnetic atom, the energy along a less that along c is made of −0.014 from spin–orbit coupling in second variation and −0.083 from the dipolar fields between the atoms (without a sample's shape). Half the change in each element's spin–orbit energy is Fe −0.009, Al +0.000, F −0.005. That splits what two elements cause together equally between them, and would add up to the first part if second order were exact.", "Orbital moments are means over a site's atoms, projected on orthogonalised (Löwdin) atomic orbitals, in second variation, and positive where parallel to the atom's spin.", "The dipolar part is summed over the spin density of the run without spin–orbit coupling. It leaves out each atom's field on itself, taking an atom to be all the points that lie nearest to it.", "In its projected form, r²SCAN sees the spin density only along the direction that is being tested, so a tilt of the spins away from that direction has no exchange field.", "The finest k-mesh has 400 points, with a smearing of 0.05 eV. The directions are compared by their free energies at that smearing. The PAW data and the cutoff, of 627 eV, are the defaults of the DFT code."]}, "run_times": {"this_property": ["r²SCAN single point (16 atoms, 50 k-points, spin-polarised): 16 s on 4 vCPUs (Intel Xeon).", "NumPy and SciPy, dipolar sum over the spin density: 13 s on 4 vCPUs (Intel Xeon).", "r²SCAN single point with force-theorem magnetic anisotropy, continued from the converged state, 2 runs (16 atoms, 50 k-points, spin-polarised): 51 s and 3.1 min (400-point k-mesh for the non-self-consistent bands) on 4 vCPUs (Intel Xeon).", "Together these used 18 vCPU-minutes."]}}